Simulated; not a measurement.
{"formula": "La3RuPt", "space_group": "Pnma", "property": "relaxed structure and formation energy", "method": {"name": "r²SCAN", "program": "our DFT code", "known_error": "On alloys and other crystals with few anions or none in our tests, it missed measured formation enthalpies by 0.05 eV per atom and volumes by 1.5% on average. Its competing phases and elements may have used any of our builds. Put on one zero, their energies agreed within 0.13 meV per atom in nine of ten, but about one magnetic run in fifty ended in another state."}, "notes": ["A learned potential took the relaxation's first steps, and DFT finished it. No distortion of lower symmetry was looked for, except any that an order of spins or orbitals brings, so the crystal may be unstable against one.", "The values with spin–orbit coupling rest on a further run, with no atom moved. All the others leave it out. In our tests on six compounds, our DFT code and VASP differed by 0.01 eV per atom on average in the coupling's effect on the formation energy.", "The hull is built from a list of measured and predicted phases of these elements, in the same method. Most of those were relaxed by a learned potential and then loosely by DFT, which in a few left the potential's cell as it was.", "In our tests the cohesive energies of 22 transition metals missed by 0.4 eV per atom on average, and a compound carries its elements' errors in proportion.", "The states at the Fermi level are averaged over about 0.1 eV.", "A label such as La1 counts that element's sites, in the structure's order.", "The formation energy is relative to double hcp La, hcp Ru and fcc Pt."], "caution": "Some of these results are doubtful; see the notes after them.", "values": {"formation_energy_eV_per_atom": -0.69, "energy_above_hull_meV_per_atom": 11, "cohesive_energy_eV_per_atom": 5.44, "band_gap_eV": 0.0, "states_at_fermi_level_per_eV_per_atom": 0.69, "unenhanced_sommerfeld_coefficient_mJ_per_K2_per_mol_of_atoms": 1.63, "density_g_per_cm3": 8.8, "volume_Å3_per_atom": 26.91, "magnetic_order": "none", "formation_energy_with_spin_orbit_eV_per_atom": -0.676, "band_gap_with_spin_orbit_eV": 0.0, "states_at_fermi_level_with_spin_orbit_per_eV_per_atom": 0.71, "dimensions_of_bonding": 3, "is_polar": false, "nearest_neighbours_Å": {"La–Ru": 2.46, "La–Pt": 3.01}, "neighbours": {"La1": "3 Ru (2 at 2.97 and 1 at 3.04 Å), 2 Pt at 3.03 and 3.04 Å and 7 La (2 at 3.53, 3 at 3.67 and 2 at 3.72 Å)", "La2": "3 Pt (1 at 3.01 and 2 at 3.20 Å), 3 Ru (2 at 3.16 and 1 at 3.19 Å) and 8 La at 3.67 to 3.87 Å", "La3": "1 Ru at 2.46 Å, 4 Pt (2 at 3.21 and 2 at 3.87 Å) and 7 La at 3.53 to 3.87 Å", "Ru": "7 La (1 at 2.46 and 6 at 2.97 to 3.19 Å)", "Pt": "9 La (7 at 3.01 to 3.21 and 2 at 3.87 Å)"}, "shortest_distances_of_other_pairs_Å": {"Ru–Ru": 3.31, "Ru–Pt": 3.96}, "lowest_mixture_of_other_formulas": [{"formula": "La2Ru", "space_group": "Pnma", "share_of_atoms": 0.6, "formation_energy_eV_per_atom": -0.319, "structure_is_from": "OQMD"}, {"formula": "LaPt", "space_group": "Cmcm", "share_of_atoms": 0.4, "formation_energy_eV_per_atom": -1.273, "structure_is_from": "the Materials Project"}], "energy_above_that_mixture_meV_per_atom": 11}, "structure": {"cell": {"a": 7.701, "b": 4.873, "c": 14.341}, "sites": [["La", "4c", 0.0463, 0.25, 0.1511], ["La", "4c", 0.1873, 0.25, 0.517], ["La", "4c", 0.302, 0.25, 0.8099], ["Ru", "4c", 0.094, 0.25, 0.9405], ["Pt", "4c", 0.4391, 0.25, 0.1448]], "relaxed_in": "r²SCAN", "before_relaxation": {"source": "a guess, made by putting other elements into another crystal's structure, and relaxing or resizing it with learned potentials", "space_group": "Pnma", "cell": {"a": 7.643, "b": 4.698, "c": 14.553}, "sites": [["La", "4c", 0.0389, 0.25, 0.1465], ["La", "4c", 0.1878, 0.25, 0.5195], ["La", "4c", 0.3187, 0.25, 0.8058], ["Ru", "4c", 0.1021, 0.25, 0.9447], ["Pt", "4c", 0.4319, 0.25, 0.1483]]}}, "notes_on_the_results": {"notes": ["Learned potentials relaxed some other structures of this formula and put them higher, and DFT didn't calculate them, so one may still be lower.", "No lower state came from starting with parallel or opposed spins."]}, "run_times": {"relaxation_and_ground_state": ["The learned potential PET-MAD, first guess at the structure, which DFT may not use (20 atoms): 17 s on 4 vCPUs (AMD EPYC).", "Our DFT code, r²SCAN single point, 2 runs (20 atoms): 35 s (64 k-points, light settings) and 59 s (24 k-points, spin-polarised) on 4 vCPUs (Intel Xeon).", "Our DFT code, r²SCAN single point, 13 runs (20 atoms): from 16 s to 77 s (both of those: 64 k-points, spin-polarised, light settings) on 16 vCPUs, summing to 7.6 min.", "Our DFT code, r²SCAN relaxation (20 atoms, 72 k-points, 8 steps): 22 s on 16 vCPUs (AMD EPYC).", "Our DFT code, r²SCAN single point with band energies (20 atoms, 120 k-points, bands at 118 k-points): 39 s on 16 vCPUs (AMD EPYC).", "Our DFT code, r²SCAN single point with density of states (20 atoms, 32 k-points, 256-point k-mesh for the density of states): 24 s on 16 vCPUs (Intel Xeon).", "Our DFT code, r²SCAN+SOC single point with density of states (20 atoms, 32 k-points, 256-point k-mesh for the density of states): 2.0 min on 16 vCPUs (Intel Xeon).", "Together these used 3.1 vCPU-hours."]}}